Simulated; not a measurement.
{"formula": "ThCl4", "space_group": "I4_1/a", "property": "Seebeck coefficient against doping and temperature", "of": {"carriers": "holes"}, "method": {"name": "Boltzmann equation at a constant relaxation time, on r²SCAN's bands with spin–orbit coupling and without rVV10", "program": "The DFT code and BoltzTraP2 26.3.1", "known_error": "In our only tests with gaps over 1 eV in r²SCAN, on three oxides and TiCoSb, whose gaps reach 2.2 eV, it fell short of all 14 measured coefficients, typically by a third."}, "notes": ["BoltzTraP2 interpolated the bands from 81 k-points that symmetry leaves distinct, and misses further points near the edges by about 2 meV.", "Each mass is that of one parabolic band with as many holes and the same conductivity or Seebeck coefficient.", "The values without an axis are for grains of all orientations side by side.", "While one sign of carrier conducts, the coefficient depends on how the relaxation time changes with energy, and not on its length. The second set of values has scattering in proportion to the density of states, which in doped crystals missed measurements by more, nearly always falling short, and sometimes had the wrong sign.", "The highest power factor is sought among the dopings of 10¹⁷ to 10²¹ per cm³ that give the coefficient the carriers' own sign, and leave the Fermi level within 0.5 eV of the gap.", "Doping only moves the Fermi level in the static crystal's bands, which is crude at 10²¹ per cm³. Phonon drag and polarons are left out, and whether the crystal can be so doped or so heated isn't calculated.", "The remaining notes are on the crystal's structure and ground state.", "The gap of a halide in r²SCAN+rVV10 is typically 25 to 35% too narrow, by our tests."], "values": {"net_doping_per_cm3": [1e+18, 1e+19, 1e+20, 1e+21], "seebeck_coefficient_microvolt_per_K": {"300 K": [497, 302, 129, 50], "600 K": [608, 411, 225, 102], "900 K": [699, 501, 309, 150]}, "seebeck_coefficient_with_scattering_by_density_of_states_microvolt_per_K": {"300 K": [437, 244, 78, -39], "600 K": [534, 337, 149, -6], "900 K": [610, 412, 218, 43]}, "seebeck_coefficient_by_axis_microvolt_per_K": {"a": {"300 K": [497, 302, 128, 45], "600 K": [608, 411, 225, 105], "900 K": [705, 508, 316, 163]}, "c": {"300 K": [497, 302, 129, 52], "600 K": [609, 412, 226, 101], "900 K": [696, 498, 306, 144]}}, "conductivity_over_relaxation_time_1e18_per_ohm_m_s": {"300 K": [0.031, 0.31, 2.8, 15], "600 K": [0.022, 0.22, 2.0, 12], "900 K": [0.013, 0.13, 1.2, 8.6]}, "conductivity_over_relaxation_time_by_axis_1e18_per_ohm_m_s": {"a": {"300 K": [0.016, 0.15, 1.4, 7.2], "600 K": [0.011, 0.11, 1.0, 5.8], "900 K": [0.0067, 0.067, 0.63, 4.4]}, "c": {"300 K": [0.061, 0.61, 5.6, 30], "600 K": [0.045, 0.44, 4.1, 23], "900 K": [0.026, 0.26, 2.5, 17]}}, "fermi_level_below_the_valence_band_top_eV": {"300 K": [-0.09, -0.02, 0.06, 0.23], "600 K": [-0.24, -0.12, 0.01, 0.18], "900 K": [-0.44, -0.27, -0.08, 0.12]}, "conductivity_mass_in_electron_masses": {"300 K": [0.91, 0.92, 1.0, 1.9], "600 K": [1.3, 1.3, 1.4, 2.4], "900 K": [2.1, 2.1, 2.3, 3.3]}, "seebeck_mass_in_electron_masses": {"300 K": [1.0, 1.0, 1.1, 1.7], "600 K": [1.2, 1.2, 1.3, 1.8], "900 K": [1.6, 1.6, 1.7, 2.0]}, "highest_power_factor_over_relaxation_time_1e10_W_per_m_K2_s": {"300 K": 4.7, "600 K": 12, "900 K": 20}, "doping_at_that_power_factor_per_cm3": {"300 K": 9e+19, "600 K": 4e+20, "900 K": 9e+20}, "seebeck_coefficient_at_that_power_factor_microvolt_per_K": {"300 K": 138, "600 K": 133, "900 K": 157}, "gap_of_these_bands_eV": 4.08}, "structure": {"origin_choice": 2, "cell": {"a": 6.379, "c": 12.963}, "sites": [["Th", "4a", 0, 0.25, 0.125], ["Cl", "16f", 0.1624, 0.0266, 0.2981]], "relaxed_in": "r²SCAN+rVV10", "starting_structure": "a calculated one from the Materials Project"}, "ground_state": {"method": "r²SCAN+rVV10", "program": "dft", "energy_above_hull_meV_per_atom": 0, "magnetic_order": "none"}, "notes_on_the_results": {"notes": ["The bands have a gap of 4.08 eV, against a gap of 4.17 eV without spin–orbit coupling. r²SCAN puts empty f bands too low and filled ones too high, so these results would be unreliable if the narrow f bands of Th lay near a band edge, which this calculation doesn't tell.", "Within 0.3 eV of their top, the valence bands have maxima at Γ (one valley) and at the zone-boundary point k = (0, 0, 1) (one valley, 0.27 eV lower). Here k is in the reciprocal axes of the conventional cell. Valleys with a barrier of under 15 meV between them count as one."]}, "run_times": {"this_property": ["r²SCAN single point, 2 runs (10 atoms): 8 s (32 k-points) and 11 s (128 k-points) on 4 vCPUs (AMD EPYC).", "r²SCAN single point with band energies, 2 runs (10 atoms, 32 k-points): 10 s (bands at 13 k-points) and 11 s (bands at 50 k-points) on 4 vCPUs (AMD EPYC).", "r²SCAN+SOC single point with band energies, 3 runs (10 atoms, 32 k-points): from 6 s (bands at 27 k-points) to 29 s (bands at 66 k-points) on 16 vCPUs, summing to 45 s.", "BoltzTraP2, band interpolation and Boltzmann transport (10 atoms, 19 bands, 81 irreducible k-points): 9 s on 4 vCPUs (AMD EPYC).", "BoltzTraP2, band interpolation and search for valleys (10 atoms, 19 bands, 81 irreducible k-points): 3 s on 4 vCPUs (AMD EPYC).", "Together these used 15 vCPU-minutes."]}}